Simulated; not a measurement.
{"formula": "C12H20", "space_group": "P-1", "property": "electric field gradients and quadrupole couplings", "method": {"name": "r²SCAN+rVV10", "program": "dft", "known_error": "In our tests on 74 crystals, 83 quadrupole couplings of various elements lay typically 10% from the measured ones, and within 25% four times in five, though small ones can be far off."}, "notes": ["The gradients are for atoms at rest. Vzz is the tensor's principal value of largest size. A coupling is the size of eQVzz/h, for the isotope's tabulated quadrupole moment Q (Stone, IAEA, INDC(NDS)-0833, 2021). A site's number counts its element's sites in the structure's order.", "Our tests had no ²H. Where water or a CH₃, NH₃ or NH₄ group turns, a measured coupling is an average, and can be far smaller.", "The remaining notes are on the crystal's structure and ground state.", "In a crystal of molecules, the gap in r²SCAN+rVV10 was typically 35 to 45% narrower than by G₀W₀ in our tests."], "caution": "Some of these results are doubtful; see the notes after them.", "values": {"sites": {"C1": {"Vzz_1e21_V_per_m2": -0.56, "asymmetry": 0.31}, "C2": {"Vzz_1e21_V_per_m2": 2.04, "asymmetry": 0.61}, "C3": {"Vzz_1e21_V_per_m2": -0.48, "asymmetry": 0.21}, "C4": {"Vzz_1e21_V_per_m2": -0.41, "asymmetry": 0.91}, "C5": {"Vzz_1e21_V_per_m2": -0.22, "asymmetry": 0.41}, "C6": {"Vzz_1e21_V_per_m2": -0.52, "asymmetry": 0.8}, "H1": {"Vzz_1e21_V_per_m2": 2.67, "asymmetry": 0.01, "Vzz_axis": "towards a neighbouring C", "isotope": "2H", "quadrupole_coupling_size_MHz": 0.185, "highest_NQR_line_MHz": 0.139}, "H2": {"Vzz_1e21_V_per_m2": 2.83, "asymmetry": 0.03, "Vzz_axis": "towards a neighbouring C", "isotope": "2H", "quadrupole_coupling_size_MHz": 0.196, "highest_NQR_line_MHz": 0.148}, "H3": {"Vzz_1e21_V_per_m2": 2.69, "asymmetry": 0.01, "Vzz_axis": "towards a neighbouring C", "isotope": "2H", "quadrupole_coupling_size_MHz": 0.186, "highest_NQR_line_MHz": 0.14}, "H4": {"Vzz_1e21_V_per_m2": 2.82, "asymmetry": 0.03, "Vzz_axis": "towards a neighbouring C", "isotope": "2H", "quadrupole_coupling_size_MHz": 0.195, "highest_NQR_line_MHz": 0.147}, "H5": {"Vzz_1e21_V_per_m2": 2.76, "asymmetry": 0.02, "Vzz_axis": "towards a neighbouring C", "isotope": "2H", "quadrupole_coupling_size_MHz": 0.191, "highest_NQR_line_MHz": 0.144}, "H6": {"Vzz_1e21_V_per_m2": 2.7, "asymmetry": 0.01, "Vzz_axis": "towards a neighbouring C", "isotope": "2H", "quadrupole_coupling_size_MHz": 0.187, "highest_NQR_line_MHz": 0.141}, "H7": {"Vzz_1e21_V_per_m2": 2.7, "asymmetry": 0.02, "Vzz_axis": "towards a neighbouring C", "isotope": "2H", "quadrupole_coupling_size_MHz": 0.187, "highest_NQR_line_MHz": 0.141}, "H8": {"Vzz_1e21_V_per_m2": 2.7, "asymmetry": 0.02, "Vzz_axis": "towards a neighbouring C", "isotope": "2H", "quadrupole_coupling_size_MHz": 0.186, "highest_NQR_line_MHz": 0.141}, "H9": {"Vzz_1e21_V_per_m2": 2.77, "asymmetry": 0.01, "Vzz_axis": "towards a neighbouring C", "isotope": "2H", "quadrupole_coupling_size_MHz": 0.191, "highest_NQR_line_MHz": 0.144}, "H10": {"Vzz_1e21_V_per_m2": 2.76, "asymmetry": 0.01, "Vzz_axis": "towards a neighbouring C", "isotope": "2H", "quadrupole_coupling_size_MHz": 0.191, "highest_NQR_line_MHz": 0.144}}}, "structure": {"cell": {"a": 5.114, "b": 6.048, "c": 8.229, "alpha": 71.07, "beta": 76, "gamma": 74.88}, "sites": [["C", "2i", 0.0059, 0.416, 0.2872], ["C", "2i", 0.0316, 0.4493, 0.5807], ["C", "2i", 0.1486, 0.1876, 0.6514], ["C", "2i", 0.2583, 0.5427, 0.7848], ["C", "2i", 0.3673, 0.2779, 0.8599], ["C", "2i", 0.4134, 0.147, 0.7224], ["H", "2i", -0.0037, 0.1087, 0.76], ["H", "2i", 0.0794, 0.2255, 0.3393], ["H", "2i", 0.165, 0.4791, 0.1771], ["H", "2i", 0.1866, 0.0896, 0.5551], ["H", "2i", 0.2184, 0.6383, 0.8835], ["H", "2i", 0.2182, 0.2036, 0.9725], ["H", "2i", 0.4156, 0.6182, 0.6796], ["H", "2i", 0.426, 0.7875, 0.3849], ["H", "2i", 0.4421, 0.7502, 0.0912], ["H", "2i", 0.4864, 0.9559, 0.7763]], "relaxed_in": "r²SCAN+rVV10", "starting_structure": "a measured one from the Crystallography Open Database"}, "ground_state": {"method": "r²SCAN+rVV10", "program": "dft", "energy_above_hull_meV_per_atom": 68, "magnetic_order": "none"}, "notes_on_the_results": {"notes": ["Where the asymmetry is near 1, Vzz's sign and axis say little.", "The remaining notes are on the crystal's structure and ground state.", "Its volume ends 6% smaller than in the measured structure from which it began. The calculation leaves out thermal and zero-point expansion."]}, "run_times": {"this_property": ["r²SCAN+rVV10 single point with electric field gradients (32 atoms, 168 k-points): 8 s on 16 vCPUs (AMD EPYC)."]}}